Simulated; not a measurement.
{"formula": "Rh2VTe6", "space_group": "C2/m", "property": "orbital make-up of the electronic states", "method": {"name": "r²SCAN+rVV10, with Löwdin's projections of the states", "program": "our DFT code", "known_error": "In our tests on 61 crystals, our DFT code and VASP agreed within 0.05 eV on a centre and 1 point on a share nine times in ten, but another choice of orbitals often changes a share by 10 to 60% of itself, and typically moves a centre by 0.1 eV, or by 0.3 for an early metal's d and 0.7 for a metal's p."}, "notes": ["Our DFT code projects the states on free atoms' orbitals, made orthogonal by Löwdin's method, and our own script averages over energy, so counts and shares are approximate.", "A shell's centre is the mean energy of the middle 80% of its filled states, over all its element's atoms, and its marks are the means around their 10% and 90% points. Its count includes its share of the bonds, so a formally empty shell has one too.", "Energies are from the Fermi level, and states are counted down to −12 eV, or −17 for V 3d, Te 5s and Te 5p. A shell may have gaps between its marks, so its centre is a mean and needn't be a level. Weight in a distant band can pull a mark far out, and the centre too.", "Densities of states are of both spins, and are converged to about 5%, except beside narrow peaks and in dips. Those at the Fermi level are averaged over about 0.1 eV, so beside a steep edge they take in its tail.", "The rest of the states lies in shells that aren't named, such as most elements' outer s, or in no orbital, as between the atoms. Most metals' empty p shells aren't projected on, so their neighbours' counts and shares take in part of that weight.", "These states are calculated without spin–orbit coupling, which would split Te 5p.", "The remaining notes are on the crystal's structure and ground state.", "r²SCAN+rVV10 can give a metal moments that are too large, or that the real one lacks, and can choose the wrong order."], "caution": "The crystal's structure or ground state is in some doubt; see the notes after the results.", "values": {"filled_shells": {"Rh 4d": {"electrons_per_atom": 8.3, "centre_eV": -2.91, "lower_mark_eV": -4.9, "upper_mark_eV": -1.1}, "V 3d": {"electrons_per_atom": 3.9, "centre_eV": -1.79, "lower_mark_eV": -4.4, "upper_mark_eV": -0.4}, "Te 5s": {"electrons_per_atom": 1.9, "centre_eV": -11.45, "lower_mark_eV": -12.5, "upper_mark_eV": -7.6}, "Te 5p": {"electrons_per_atom": 4.1, "centre_eV": -3.11, "lower_mark_eV": -5.2, "upper_mark_eV": -0.8}}, "states_at_the_fermi_level_per_eV_per_atom": 0.38, "mean_states_per_eV_per_atom_in_ranges_from_the_fermi_level": {"−1.5 to 0 eV": 0.76, "−0.3 to 0 eV": 0.44, "0 to 0.3 eV": 0.38, "0 to 1.5 eV": 0.49}, "shares_at_the_fermi_level_percent": {"Te 5p": 54, "V 3d": 27, "Rh 4d": 16, "Te 5s": 1, "the rest": 2}, "states_at_the_fermi_level_per_eV_per_atom_of_its_element": {"Rh 4d": 0.27, "V 3d": 0.93, "Te 5s": 0.007, "Te 5p": 0.31}}, "structure": {"cell": {"a": 13.162, "b": 3.775, "c": 10.588, "beta": 118.28}, "sites": [["Rh", "4i", 0.3452, 0, 0.6838], ["V", "2a", 0, 0, 0], ["Te", "4i", 0.0038, 0, 0.7472], ["Te", "4i", 0.315, 0, 0.4175], ["Te", "4i", 0.3324, 0, 0.9246]], "relaxed_in": "r²SCAN+rVV10", "starting_structure": "a calculated one from the Alexandria database"}, "ground_state": {"method": "r²SCAN+rVV10", "program": "our DFT code", "energy_above_hull_meV_per_atom": 94, "magnetic_order": "antiferromagnetic"}, "notes_on_the_results": {"notes": ["Within 1.5 eV of the Fermi level the density of states, per eV and atom and averaged over about 0.1 eV, is highest (1.26) at the lower end of that range. Within 1.5 eV of the Fermi level it is lowest (0.37) at +0.05 eV.", "The remaining notes are on the crystal's structure and ground state.", "In its magnetic order, a distortion strains the crystal by up to 1.8% and shifts atoms by up to 0.08 Å, which is averaged out in the structure that is given."]}, "run_times": {"this_property": ["Our DFT code, r²SCAN+rVV10 single point with density of states (18 atoms, 120 k-points, 700-point k-mesh for the density of states, spin-polarised): 5.0 min on 16 vCPUs (AMD EPYC)."]}}